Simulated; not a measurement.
{"formula": "MgFe2O4", "space_group": "Imma", "property": "surface energy and band edges", "of": {"face": "(1 1 0)", "terminations": ["Fe, with MgFeO4 at 1.05 Å beneath it as cut", "MgFeO4, with Fe at 1.05 Å beneath it as cut"]}, "method": {"name": "r²SCAN+U (U = 2.5 eV on Fe) on a slab", "program": "dft"}, "notes": ["The cut breaks 11.4 Fe–O (1.89 to 2.04 Å) and 5.7 Mg–O (2.06 Å) bonds per nm², for the two new faces together.", "The slab's two sides differ, so its energy and stress are their means, and any pair of numbers is in the order of the terminations.", "With a U, the d or f electrons at a face may have several states, and no other was sought.", "The slab is bare and stoichiometric. A learned potential (PET-OMat) chose its cut.", "The remaining notes are on the crystal's structure and ground state.", "In our tests on oxides, the gap in r²SCAN with a U missed measured ones by 0.5 eV on average, and was about as often too wide as too narrow.", "r²SCAN+U can choose the wrong magnetic order, or give one to a crystal that really has none."], "caution": "Some of these results are doubtful; see the notes after them.", "values": {"mean_surface_energy_J_per_m2": null, "ionisation_energy_eV": null, "electron_affinity_eV": null}, "structure": {"cell": {"a": 5.928, "b": 5.93, "c": 8.367}, "sites": [["Mg", "4a", 0, 0, 0], ["Fe", "4c", 0.25, 0.25, 0.25], ["Fe", "4e", 0, 0.25, 0.6194], ["O", "8h", 0, 0.0133, 0.2483], ["O", "8i", 0.2406, 0.25, 0.0117]], "relaxed_in": "r²SCAN+U (U = 2.5 eV on Fe)", "starting_structure": "a calculated one from the Materials Project", "slab": {"atoms": 70, "thickness_A": 21.0, "surface_cell": {"a": 5.92, "b": 5.92, "gamma": 89.9}}}, "ground_state": {"method": "r²SCAN+U", "program": "dft", "energy_above_hull_meV_per_atom": 0, "magnetic_order": "ferrimagnetic"}, "notes_on_the_results": {"notes": ["As cut, the slab has an electric field inside, from a polar cut or from charge that passes between its sides, and it wasn't relaxed. Another termination of this face needn't have one. Such a field tilts a slab's levels, and makes its energy depend on its thickness. So its figures are unreliable, and none is given as a value."], "on_the_method": {"known_error": "None applies, since it gives no value."}}, "run_times": {"this_property": ["The learned potential PET-OMat, first guess at the structure, which DFT may not use (14 atoms): 9 s on 4 vCPUs (AMD EPYC).", "The learned potential PET-OMat, screening and relaxations of candidate slabs, 3 runs (at most 96 atoms): from 2.2 min (1 face) to 5.3 min (12 faces) on 16 vCPUs, summing to 12 min.", "r²SCAN+U single point, 26 runs (spin-polarised): from 19 s (28 atoms, 40 k-points) to 51 min (70 atoms, 100 k-points, cell with vacuum) on 16 vCPUs (Intel Xeon), summing to 2.3 h.", "r²SCAN+U single point, 4 runs (14 atoms, spin-polarised): from 23 s (80 k-points) to 54 s (225 k-points) on 4 vCPUs (Intel Xeon), summing to 2.3 min.", "r²SCAN+U relaxation in a fixed cell, 11 runs (spin-polarised, cell with vacuum): from 36 s (42 atoms, 9 k-points, 5 steps) to 14 min (140 atoms, 9 k-points, 6 steps) on 16 vCPUs (Intel Xeon), summing to 44 min.", "r²SCAN+U single point with band energies, 5 runs (spin-polarised, cell with vacuum): from 6.5 min (70 atoms, 16 k-points, bands at 28 k-points) to 19 min (140 atoms, 16 k-points, bands at 16 k-points) on 16 vCPUs (Intel Xeon), summing to 54 min.", "r²SCAN+U single point with band energies (14 atoms, 48 k-points, bands at 1 k-point, spin-polarised): 14 s on 4 vCPUs (Intel Xeon).", "HSE06 single point, 6 runs (spin-polarised): from 19 s (14 atoms, 48 k-points) to 16 min (84 atoms, 6 k-points, cell with vacuum) on 16 vCPUs (Intel Xeon), summing to 46 min.", "Together these used 79 vCPU-hours.", "These runs were for 6 cuts of its faces together."]}}